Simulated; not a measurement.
{"formula": "HfV4S8", "space_group": "P6_3/mmc", "property": "relaxed structure and formation energy", "method": {"name": "r²SCAN", "program": "dft", "known_error": "On compounds other than oxides and halides in our tests, it missed measured formation enthalpies by 0.06 eV per atom and volumes by 1.6% on average. Its competing phases and elements may have used any of our builds. Put on one zero, their energies agreed within 0.13 meV per atom in nine of ten, but about one magnetic run in fifty ended in another state."}, "notes": ["The values with spin–orbit coupling rest on a further run, with no atom moved and the spins started along c. All the others leave it out.", "The hull is built from a list of measured and predicted phases of these elements, in the same method. Most of those were relaxed by a learned potential and then loosely by DFT, which in a few left the potential's cell as it was.", "In our tests the cohesive energies of 22 transition metals missed by 0.4 eV per atom on average, and a compound carries its elements' errors in proportion.", "A label such as V1 counts that element's sites, in the structure's order.", "The formation energy is relative to hcp Hf, bcc V and orthorhombic S₈.", "Our list of phases has no other structure of this formula, so none was compared.", "A non-collinear magnetic order, of which none was calculated, may be lower.", "Its gap is called direct or indirect in the zone of the magnetic cell, which is twice as large as the crystal's primitive cell and folds its bands.", "r²SCAN can choose the wrong magnetic order, or give one to a crystal that really has none."], "caution": "Some of these results are doubtful; see the notes after them.", "values": {"formation_energy_eV_per_atom": -1.255, "energy_above_hull_meV_per_atom": 113, "cohesive_energy_eV_per_atom": 5.0, "band_gap_eV": 0.38, "gap_is_direct": false, "least_direct_gap_eV": 0.46, "density_g_per_cm3": 4.63, "volume_Å3_per_atom": 17.63, "magnetic_order": "antiferromagnetic", "kind_of_order_is_decided_in_this_method": true, "net_moment_μB_per_formula_unit": 0.0, "formation_energy_with_spin_orbit_eV_per_atom": -1.254, "band_gap_with_spin_orbit_eV": 0.37, "dimensions_of_bonding": 3, "is_polar": false, "nearest_neighbours_Å": {"V–S": 2.33, "Hf–S": 2.52}, "neighbours": {"Hf": "6 S at 2.52 Å and 2 V at 3.11 Å [HfS₆ octahedron, angles 82 to 98°]", "V1": "6 S at 2.40 Å, 2 Hf at 3.11 Å and 6 V at 3.26 Å [VS₆ trigonal prism]", "V2": "6 S (2 at 2.33 and 4 at 2.41 Å) and 4 V (2 at 3.09 and 2 at 3.26 Å) [VS₆ trigonal prism]", "S1": "3 V at 2.33 Å", "S2": "3 V (1 at 2.40 and 2 at 2.41 Å) and 1 Hf at 2.52 Å"}, "lowest_mixture_of_other_formulas": [{"formula": "V5S8", "space_group": "C2/m", "share_of_atoms": 0.5, "formation_energy_eV_per_atom": -1.2, "structure_is_from": "the Materials Project"}, {"formula": "V3S4", "space_group": "C2/m", "share_of_atoms": 0.269, "formation_energy_eV_per_atom": -1.304, "structure_is_from": "the Materials Project"}, {"formula": "HfS2", "space_group": "P-3m1", "share_of_atoms": 0.231, "formation_energy_eV_per_atom": -1.804, "structure_is_from": "the Materials Project"}], "energy_above_that_mixture_meV_per_atom": 113}, "structure": {"cell": {"a": 6.519, "c": 12.458}, "sites": [["Hf", "2a", 0, 0, 0], ["V", "2b", 0, 0, 0.25], ["V", "6h", 0.4916, 0.9832, 0.25], ["S", "4f", "1/3", "2/3", 0.1297], ["S", "12k", 0.1683, 0.3366, 0.6328]], "relaxed_in": "r²SCAN", "before_relaxation": {"source": "a guess, made by putting other elements into a known structure and scaling its cell", "space_group": "P6_3/mmc", "cell": {"a": 6.558, "c": 12.039}, "sites": [["Hf", "2a", 0, 0, 0], ["V", "2b", 0, 0, 0.25], ["V", "6h", 0.4944, 0.9888, 0.25], ["S", "4f", "1/3", "2/3", 0.1203], ["S", "12k", 0.1666, 0.3332, 0.6214]]}}, "notes_on_the_results": {"notes": ["DFT reaches this structure both by itself and after a learned potential has taken the relaxation's first steps. No distortion of lower symmetry was looked for, except any that an order of spins or orbitals brings, so the crystal may be unstable against one.", "Through its 6 S, Hf shares faces with 2 V, and corners with 12 V. Through its 6 S, V1 shares faces with 2 Hf, and edges with 6 V. Through its 6 S, V2 shares edges with 6 V, and corners with 4 Hf.", "In its magnetic order, a distortion shifts atoms by up to 0.01 Å, which is averaged out in the structure that is given.", "Without a U, the gap in r²SCAN of a compound with moments on an open d shell can be several times too narrow."]}, "run_times": {"relaxation_and_ground_state": ["The learned potential PET-OMat, first guess at the structure, which DFT may not use (26 atoms): 10 s on 4 vCPUs (AMD EPYC).", "r²SCAN single point, 2 runs (26 atoms): 23 s (144 k-points, light settings) and 67 s (32 k-points, spin-polarised) on 4 vCPUs (AMD EPYC).", "r²SCAN single point, 26 runs (spin-polarised): from 16 s (26 atoms, 144 k-points, light settings) to 3.5 min (52 atoms, 128 k-points) on 16 vCPUs (AMD EPYC), summing to 28 min.", "r²SCAN relaxation, 8 runs (spin-polarised): from 16 s (26 atoms, 48 k-points, 5 steps) to 86 s (52 atoms, 24 k-points, 6 steps) on 16 vCPUs, summing to 6.9 min.", "r²SCAN single point, 2 runs (26 atoms, 32 k-points, spin-polarised): 1.8 to 3.0 min each on 4 vCPUs (AMD EPYC).", "r²SCAN single point, 13 runs (spin-polarised): from 2.2 min to 14 min (both of those: 26 atoms, 144 k-points, light settings) on 16 vCPUs (AMD EPYC), summing to 1.8 h.", "r²SCAN relaxation (26 atoms, 108 k-points, spin-polarised, 6 steps): 1.7 min on 16 vCPUs (AMD EPYC).", "r²SCAN single point with band energies, 5 runs (52 atoms, spin-polarised): from 68 s (16 k-points, bands at 13 k-points) to 5.1 min (128 k-points, bands at 10 k-points) on 16 vCPUs (AMD EPYC), summing to 19 min.", "r²SCAN+SOC single point with band energies (52 atoms, 16 k-points, bands at 13 k-points): 3.2 min on 16 vCPUs (AMD EPYC).", "Together these used 46 vCPU-hours."]}}